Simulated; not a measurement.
{"formula": "LiCo(SO4)F", "space_group": "P-1", "property": "orbital make-up of the electronic states", "method": {"name": "r²SCAN+U (U = 2.3 eV on Co), with Löwdin's projections of the states", "program": "our DFT code", "known_error": "In our tests on eleven compounds of Cr to Ni, VASP's U, which acts on other orbitals than our DFT code's, gave the d states 1 to 9 points more of the valence edge, in one made the lowest empty state another band's, and moved the d states' centre up by up to 0.4 eV and the anion's p down by up to 0.6 in the five where those were compared, while another choice of orbitals often changes a share by 10 to 60% of itself."}, "notes": ["Our DFT code projects the states on free atoms' orbitals, made orthogonal by Löwdin's method, and our own script averages over energy, so counts and shares are approximate.", "A shell's centre is the mean energy of the middle 80% of its filled states, over all its element's atoms, and its marks are the means around their 10% and 90% points. Its count includes its share of the bonds, so a formally empty shell has one too.", "What a shell has below the lowest energy that is counted, as in the 2s bands of N, O and F, is left out, so its count can be short.", "Energies are from the valence-band top, and states are counted down to −12 eV. A shell may have gaps between its marks, so its centre is a mean and needn't be a level. Weight in a distant band can pull a mark far out, and the centre too.", "The U lowers the filled states of the shell that it acts on and raises the empty ones, so these figures depend on its size.", "The shares of the highest filled and the lowest empty state are means over any states that are degenerate with them. Those within 0.3 eV can differ, since a flatter band nearby can outweigh that state.", "The rest of the states lies in shells that aren't named, such as most elements' outer s, or in no orbital, as between the atoms. Most metals' empty p shells aren't projected on, so their neighbours' counts and shares take in part of that weight.", "The remaining notes are on the crystal's structure and ground state.", "In our tests on oxides, the gap in r²SCAN with a U missed measured ones by 0.5 eV on average, and was about as often too wide as too narrow.", "r²SCAN+U can choose the wrong magnetic order, or give one to a crystal that really has none."], "caution": "The crystal's structure or ground state is in some doubt; see the notes after the results.", "values": {"filled_shells": {"Co 3d": {"electrons_per_atom": 7.2, "centre_eV": -2.28, "lower_mark_eV": -5.3, "upper_mark_eV": -0.2}, "S 3p": {"electrons_per_atom": 1.2, "centre_eV": -7.12, "lower_mark_eV": -7.8, "upper_mark_eV": -4.1}, "O 2p": {"electrons_per_atom": 5.0, "centre_eV": -3.85, "lower_mark_eV": -7.8, "upper_mark_eV": -1.2}, "F 2p": {"electrons_per_atom": 5.8, "centre_eV": -3.93, "lower_mark_eV": -5.5, "upper_mark_eV": -2.0}}, "shares_within_0.3_eV_of_the_valence_band_top_percent": {"Co 3d": 76, "O 2p": 16, "F 2p": 6, "the rest": 1}, "shares_within_0.3_eV_of_the_conduction_band_bottom_percent": {"Co 3d": 96, "F 2p": 2, "O 2p": 2, "the rest": 1}, "shares_of_the_highest_filled_state_percent": {"Co 3d": 68, "O 2p": 22, "F 2p": 9, "the rest": 1}, "shares_of_the_lowest_empty_state_percent": {"Co 3d": 96, "F 2p": 1, "O 2p": 1, "the rest": 1}}, "structure": {"cell": {"a": 5.163, "b": 5.433, "c": 7.217, "alpha": 106.47, "beta": 108.25, "gamma": 99.05}, "sites": [["Li", "2i", 0.281, 0.6485, 0.3049], ["Co", "1a", 0, 0, 0], ["Co", "1b", 0, 0, 0.5], ["S", "2i", 0.3231, 0.6441, 0.7525], ["O", "2i", 0.088, 0.646, 0.8292], ["O", "2i", 0.2861, 0.7824, 0.5995], ["O", "2i", 0.3208, 0.3643, 0.6456], ["O", "2i", 0.4027, 0.2314, 0.0729], ["F", "2i", 0.1296, 0.918, 0.2604]], "relaxed_in": "r²SCAN+U (U = 2.3 eV on Co)", "starting_structure": "a calculated one from the Materials Project"}, "ground_state": {"method": "r²SCAN+U", "program": "our DFT code", "energy_above_hull_meV_per_atom": 6, "magnetic_order": "antiferromagnetic"}, "notes_on_the_results": {"notes": ["The remaining notes are on the crystal's structure and ground state.", "The electrons with a U may settle in several states, and this is the lowest that a search found in this cell."]}, "run_times": {"this_property": ["Our DFT code, r²SCAN+U single point with density of states (32 atoms, 48 k-points, 567-point k-mesh for the density of states, spin-polarised): 3.0 min on 16 vCPUs (AMD EPYC)."]}}